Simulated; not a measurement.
{"formula": "Be2SnGeP4", "space_group": "I-4", "property": "infrared spectrum", "method": {"name": "r²SCAN, from the harmonic vibrations at Γ and the Born charges", "program": "dft", "known_error": "In our tests of r²SCAN on 200 measured infrared and Raman lines of 41 crystals, half of the frequencies were within 1.6% and nine in ten within 7%, soft ones worst, but no intensity was compared with a measurement."}, "notes": ["By symmetry, the optical modes are 3A, seen in Raman spectra alone; and 6B + 6E, seen in both Raman and infrared spectra.", "Only a few kinds of bond are examined in naming a mode's motion, so it may also stretch others.", "The lines are at their harmonic, transverse frequencies. Stability away from Γ wasn't calculated. Intensities are areas, averaged over directions and for a mole of the formula as it's written. A relative one has the largest as 100, and is null where symmetry forbids the line. Brackets give the direction of the field that is absorbed. Only the main shares of the kinetic energy are given.", "The values leave out spin–orbit coupling.", "The remaining notes are on the crystal's structure and ground state.", "The gap in r²SCAN is typically 20 to 30% too narrow, by our tests."], "values": {"infrared_active_lines": 12, "strongest_line_cm-1": 555, "its_intensity_km_per_mol": 815, "total_intensity_km_per_mol": 2278, "highest_polar_longitudinal_frequency_cm-1": 609, "lines": [{"frequency_cm-1": 122, "symmetry": "E (⊥ c)", "relative_intensity": 0, "raman_active": true, "kinetic_energy": "Sn 41%, Ge 33%, P 24%"}, {"frequency_cm-1": 155, "symmetry": "B (∥ c)", "relative_intensity": 3, "raman_active": true, "kinetic_energy": "Sn 51%, P 22%, Ge 21%"}, {"frequency_cm-1": 198, "symmetry": "B (∥ c)", "relative_intensity": 10, "raman_active": true, "kinetic_energy": "P 47%, Ge 36%, Be 16%"}, {"frequency_cm-1": 222, "symmetry": "E (⊥ c)", "relative_intensity": 13, "raman_active": true, "kinetic_energy": "P 68%"}, {"frequency_cm-1": 312, "symmetry": "A", "relative_intensity": null, "raman_active": true, "kinetic_energy": "P 100%"}, {"frequency_cm-1": 326, "symmetry": "A", "relative_intensity": null, "raman_active": true, "kinetic_energy": "P 100%"}, {"frequency_cm-1": 329, "symmetry": "E (⊥ c)", "relative_intensity": 15, "raman_active": true, "kinetic_energy": "P 61%, Ge 18%"}, {"frequency_cm-1": 359, "symmetry": "B (∥ c)", "relative_intensity": 0, "raman_active": true, "kinetic_energy": "P 77%"}, {"frequency_cm-1": 360, "symmetry": "E (⊥ c)", "relative_intensity": 19, "raman_active": true, "kinetic_energy": "P 79%"}, {"frequency_cm-1": 365, "symmetry": "A", "relative_intensity": null, "raman_active": true, "kinetic_energy": "P 100%"}, {"frequency_cm-1": 379, "symmetry": "B (∥ c)", "relative_intensity": 14, "raman_active": true, "kinetic_energy": "P 86%"}, {"frequency_cm-1": 498, "symmetry": "E (⊥ c)", "relative_intensity": 30, "raman_active": true, "kinetic_energy": "Be 88%", "motion": "stretches Be–P"}, {"frequency_cm-1": 554, "symmetry": "B (∥ c)", "relative_intensity": 21, "raman_active": true, "kinetic_energy": "Be 86%", "motion": "stretches Be–P"}, {"frequency_cm-1": 555, "symmetry": "E (⊥ c)", "relative_intensity": 100, "raman_active": true, "kinetic_energy": "Be 80%, P 20%", "motion": "stretches Be–P"}, {"frequency_cm-1": 594, "symmetry": "B (∥ c)", "relative_intensity": 53, "raman_active": true, "kinetic_energy": "Be 82%, P 18%", "motion": "stretches Be–P"}]}, "structure": {"cell": {"a": 5.298, "c": 10.646}, "sites": [["Be", "2a", 0, 0, 0], ["Be", "2c", 0, 0.5, 0.25], ["Sn", "2b", 0, 0, 0.5], ["Ge", "2d", 0, 0.5, 0.75], ["P", "8g", 0.2121, 0.235, 0.1302]], "relaxed_in": "r²SCAN", "starting_structure": "a calculated one from the Open Quantum Materials Database"}, "ground_state": {"method": "r²SCAN", "program": "dft", "energy_above_hull_meV_per_atom": 15, "magnetic_order": "none"}, "notes_on_the_results": {"notes": ["The Born charges, as means over directions and each element's atoms, are 1.11 for Be, 2.40 for Sn, 2.11 for Ge and −1.68 for P."]}, "run_times": {"this_property": ["r²SCAN DFPT Γ-point phonons, permittivity and Born charges with their ground state (8 atoms, 144 k-points, further k-points of its own for the field's response): 26 s on 16 vCPUs (AMD EPYC)."]}}